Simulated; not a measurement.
{"formula": "MnBe2", "space_group": "P6_3/mmc", "property": "magnetic moments under pressure", "method": {"name": "r²SCAN, from cells of slightly less and more volume with the shape and atoms relaxed, at 0 K", "program": "dft", "known_error": "In our tests of r²SCAN on three strongly magnetic metals, the net moment's fall with pressure was within 12% of the measured one in two of them, but three times too small in YFe₂, and in 29 crystals whose d ln m/d ln V was 1 or more, another meta-GGA found no magnetic order in half, and typically differed by a factor of two in the rest."}, "notes": ["r²SCAN can give V, Cr or Mn moments that are too large, or that the real metal lacks, and may then make it far too soft. In one test, on ten metals in which a third or more of the atoms were of those elements and had at least 1 μB, three bulk moduli were 24 to 43% below the measured ones, and the rest within 18%.", "The remaining notes are on the crystal's structure and ground state.", "r²SCAN can give a metal moments that are too large, or that the real one lacks, and can choose the wrong order.", "r²SCAN's large moments on Mn made several metals' volumes over 5% too large in our tests."], "caution": "The crystal's structure or ground state is in some doubt; see the notes after the results.", "values": {"log_moment_slope_with_log_volume": 1.29, "hydrostatic_bulk_modulus_GPa": 103}, "structure": {"cell": {"a": 4.31, "c": 6.971}, "sites": [["Mn", "4f", "1/3", "2/3", 0.063], ["Be", "2a", 0, 0, 0], ["Be", "6h", 0.8316, 0.6632, 0.25]], "relaxed_in": "r²SCAN", "starting_structure": "a calculated one from the Materials Project"}, "ground_state": {"method": "r²SCAN", "program": "dft", "energy_above_hull_meV_per_atom": 0, "magnetic_order": "antiferromagnetic"}, "notes_on_the_results": {"notes": ["With 2% less and more volume (steps of 0.02 in ln V), and the shape and atoms relaxed, in the same magnetic order, the pressure changes by +2.12 and −2.01 GPa, which is a bulk modulus of 103 GPa. Each 1% of volume changes a by 0.34% and c by 0.32%.", "The integral of the spin density's size, which is 1.15 μB per atom, changes by −2.68% when squeezed and by +2.47% when stretched, so d ln m/d ln V is 1.29.", "The remaining notes are on the crystal's structure and ground state.", "In its magnetic order, a distortion strains the crystal by up to 1.0% and shifts atoms by up to 0.01 Å, which is averaged out in the structure that is given."]}, "run_times": {"this_property": ["r²SCAN relaxation in a fixed cell, 6 runs (24 atoms, 400 k-points, spin-polarised): from 25 s (2 steps) to 35 s (3 steps) on 16 vCPUs (AMD EPYC), summing to 2.9 min."]}}